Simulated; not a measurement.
{"formula": "LaFe2Ga8", "space_group": "Pbam", "property": "magnetic moments under pressure", "method": {"name": "r²SCAN, from cells of slightly less and more volume with the shape and atoms relaxed, at 0 K", "program": "dft", "known_error": "In our tests of r²SCAN on three strongly magnetic metals, the net moment's fall with pressure was within 12% of the measured one in two of them, but three times too small in YFe₂, and in 29 crystals whose d ln m/d ln V was 1 or more, another meta-GGA found no magnetic order in half, and typically differed by a factor of two in the rest."}, "notes": ["The remaining notes are on the crystal's structure and ground state.", "r²SCAN puts the magnetic metals Cr, Fe and Co too low in energy beside many of their compounds, so one that has been made can seem unstable, most of all where that element is among its competing phases.", "r²SCAN can give a metal moments that are too large, or that the real one lacks, and can choose the wrong order."], "structure": {"cell": {"a": 12.462, "b": 14.273, "c": 4.115}, "sites": [["La", "4g", 0.1589, 0.1806, 0], ["Fe", "4g", 0.0311, 0.5863, 0], ["Fe", "4g", 0.1492, 0.9014, 0], ["Ga", "2a", 0, 0, 0], ["Ga", "2d", 0, 0.5, 0.5], ["Ga", "4g", 0.0942, 0.7437, 0], ["Ga", "4g", 0.1683, 0.4529, 0], ["Ga", "4h", 0.0241, 0.867, 0.5], ["Ga", "4h", 0.0506, 0.3196, 0.5], ["Ga", "4h", 0.1619, 0.6203, 0.5], ["Ga", "4h", 0.1692, 0.0074, 0.5], ["Ga", "4h", 0.2353, 0.8262, 0.5]], "relaxed_in": "r²SCAN", "starting_structure": "a calculated one from the Materials Project"}, "values": {"log_moment_slope_with_log_volume": 3.08, "hydrostatic_bulk_modulus_GPa": 87.7}, "ground_state": {"method": "r²SCAN", "program": "dft", "energy_above_hull_meV_per_atom": 14, "magnetic_order": "antiferromagnetic"}, "notes_on_the_results": {"notes": ["With 2% less and more volume (steps of 0.02 in ln V), and the shape and atoms relaxed, in the same magnetic order, the pressure changes by +1.85 and −1.66 GPa, which is a bulk modulus of 87.7 GPa. Each 1% of volume changes a by 0.33%, b by 0.33% and c by 0.34%.", "The integral of the spin density's size, which is 0.42 μB per atom, changes by −6.26% when squeezed and by +6.05% when stretched, so d ln m/d ln V is 3.08."]}, "run_times": {"this_property": ["r²SCAN relaxation in a fixed cell, 6 runs (88 atoms, 60 k-points, spin-polarised): from 4.7 min to 13 min (both of those: 4 steps) on 16 vCPUs, summing to 53 min."]}}